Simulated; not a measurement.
{"formula": "PbBi4Te7", "space_group": "P-3m1", "property": "infrared spectrum", "method": {"name": "r²SCAN+rVV10, from the harmonic vibrations at Γ and the Born charges, with the response to a field in r²SCAN", "program": "dft", "known_error": "In our tests of r²SCAN on 200 measured infrared and Raman lines of 41 crystals, half of the frequencies were within 1.6% and nine in ten within 7%, soft ones worst, but no intensity was compared with a measurement."}, "notes": ["By symmetry, the optical modes are 5A1g + 5Eg, seen in Raman spectra alone; and 6A2u + 6Eu, seen in infrared spectra alone.", "Only a few kinds of bond are examined in naming a mode's motion, so it may also stretch others.", "The lines are at their harmonic, transverse frequencies. Stability away from Γ wasn't calculated. Intensities are areas, averaged over directions and for a mole of the formula as it's written. A relative one has the largest as 100, and is null where symmetry forbids the line. Brackets give the direction of the field that is absorbed. Only the main shares of the kinetic energy are given.", "The remaining notes are on the crystal's structure and ground state.", "The ground state's two gaps alone don't show whether spin–orbit coupling has inverted the bands.", "Without spin–orbit coupling, the gap in r²SCAN+rVV10 of a compound of Pb, Bi or Po can be far wider than the real one, as it is in PbTe and Bi₂Te₃.", "With spin–orbit coupling a gap in r²SCAN+rVV10 is usually too narrow, unless the bands are inverted, so it needn't be nearer the real one than the gap without."], "caution": "Some of these results are doubtful; see the notes after them.", "values": {"infrared_active_lines": 12, "strongest_line_cm-1": 60, "its_intensity_km_per_mol": 4806, "total_intensity_km_per_mol": 5989, "highest_polar_longitudinal_frequency_cm-1": 142, "lines": [{"frequency_cm-1": 14, "symmetry": "Eu (⊥ c)", "relative_intensity": 0, "raman_active": false, "kinetic_energy": "Bi 54%, Te 36%"}, {"frequency_cm-1": 21, "symmetry": "A2u (∥ c)", "relative_intensity": 0, "raman_active": false, "kinetic_energy": "Te 46%, Bi 45%"}, {"frequency_cm-1": 27, "symmetry": "Eg", "relative_intensity": null, "raman_active": true, "kinetic_energy": "Bi 68%, Te 32%"}, {"frequency_cm-1": 38, "symmetry": "Eg", "relative_intensity": null, "raman_active": true, "kinetic_energy": "Bi 72%, Te 28%"}, {"frequency_cm-1": 41, "symmetry": "A1g", "relative_intensity": null, "raman_active": true, "kinetic_energy": "Bi 53%, Te 47%"}, {"frequency_cm-1": 48, "symmetry": "Eu (⊥ c)", "relative_intensity": 0, "raman_active": false, "kinetic_energy": "Pb 57%, Bi 27%, Te 15%"}, {"frequency_cm-1": 58, "symmetry": "A1g", "relative_intensity": null, "raman_active": true, "kinetic_energy": "Bi 54%, Te 46%"}, {"frequency_cm-1": 60, "symmetry": "Eu (⊥ c)", "relative_intensity": 100, "raman_active": false, "kinetic_energy": "Te 57%, Bi 29%", "motion": "stretches Bi–Te"}, {"frequency_cm-1": 73, "symmetry": "Eu (⊥ c)", "relative_intensity": 3, "raman_active": false, "kinetic_energy": "Te 69%, Bi 27%", "motion": "stretches Bi–Te"}, {"frequency_cm-1": 76, "symmetry": "A2u (∥ c)", "relative_intensity": 0, "raman_active": false, "kinetic_energy": "Pb 46%, Te 37%, Bi 18%"}, {"frequency_cm-1": 89, "symmetry": "Eg", "relative_intensity": null, "raman_active": true, "kinetic_energy": "Te 81%, Bi 19%", "motion": "stretches Bi–Te"}, {"frequency_cm-1": 103, "symmetry": "Eu (⊥ c)", "relative_intensity": 3, "raman_active": false, "kinetic_energy": "Te 94%"}, {"frequency_cm-1": 104, "symmetry": "Eg", "relative_intensity": null, "raman_active": true, "kinetic_energy": "Te 83%, Bi 17%"}, {"frequency_cm-1": 106, "symmetry": "A2u (∥ c)", "relative_intensity": 13, "raman_active": false, "kinetic_energy": "Te 76%, Pb 17%", "motion": "stretches Bi–Te"}, {"frequency_cm-1": 108, "symmetry": "Eu (⊥ c)", "relative_intensity": 1, "raman_active": false, "kinetic_energy": "Te 83%"}, {"frequency_cm-1": 109, "symmetry": "Eg", "relative_intensity": null, "raman_active": true, "kinetic_energy": "Te 76%, Bi 24%", "motion": "stretches Bi–Te"}, {"frequency_cm-1": 115, "symmetry": "A1g", "relative_intensity": null, "raman_active": true, "kinetic_energy": "Te 100%"}, {"frequency_cm-1": 119, "symmetry": "A2u (∥ c)", "relative_intensity": 2, "raman_active": false, "kinetic_energy": "Te 86%"}, {"frequency_cm-1": 137, "symmetry": "A2u (∥ c)", "relative_intensity": 2, "raman_active": false, "kinetic_energy": "Te 56%, Bi 40%", "motion": "stretches Bi–Te"}, {"frequency_cm-1": 142, "symmetry": "A2u (∥ c)", "relative_intensity": 0, "raman_active": false, "kinetic_energy": "Te 53%, Bi 47%", "motion": "stretches Bi–Te"}, {"frequency_cm-1": 144, "symmetry": "A1g", "relative_intensity": null, "raman_active": true, "kinetic_energy": "Te 54%, Bi 46%", "motion": "stretches Bi–Te"}, {"frequency_cm-1": 144, "symmetry": "A1g", "relative_intensity": null, "raman_active": true, "kinetic_energy": "Te 53%, Bi 47%", "motion": "stretches Bi–Te"}]}, "structure": {"cell": {"a": 4.423, "c": 24.685}, "sites": [["Pb", "1a", 0, 0, 0], ["Bi", "2d", "1/3", "2/3", 0.1616], ["Bi", "2d", "1/3", "2/3", 0.4179], ["Te", "1b", 0, 0, 0.5], ["Te", "2c", 0, 0, 0.2299], ["Te", "2d", "1/3", "2/3", 0.651], ["Te", "2d", "1/3", "2/3", 0.9207]], "relaxed_in": "r²SCAN+rVV10", "starting_structure": "a calculated one from the Materials Project"}, "ground_state": {"method": "r²SCAN+rVV10", "program": "dft", "energy_above_hull_meV_per_atom": 1, "magnetic_order": "none"}, "notes_on_the_results": {"notes": ["The Born charges, as means over directions and each element's atoms, are 5.25 for Pb, 6.08 for Bi and −4.23 for Te. A line's dipole needn't follow from the mean Born charges, since their principal values run from 3.25 to 7.53 for Bi and from −5.99 to −1.00 for Te.", "The lowest vibration at Γ, at 14 cm⁻¹, is too near zero to tell whether the crystal would distort.", "Spin–orbit coupling more than halves the gap in r²SCAN+rVV10, so these values, which leave it out, may be far off."]}, "run_times": {"this_property": ["r²SCAN+rVV10 finite-difference Γ-point phonons with their ground state (12 atoms, 144 k-points): 2.2 min on 16 vCPUs (AMD EPYC).", "r²SCAN DFPT permittivity and Born charges with their ground state (12 atoms, 144 k-points, 288-point k-mesh for the density and further k-points of its own for the field's response): 2.4 min on 16 vCPUs (AMD EPYC).", "Together these used 74 vCPU-minutes."]}}